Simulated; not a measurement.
{"material": "amorphous Ga₀.₆Ta₀.₄O₁.₁₆N₀.₅ on GaN", "family": "amorphous insulators on GaN and silicon carbide", "design": {"channel": "GaN", "host": "Ga", "guest": "Ta", "share": 0.4, "nitrogen": 0.3}, "what": "one periodic stack of amorphous Ga₀.₆Ta₀.₄O₁.₁₆N₀.₅ and GaN(0001), with two interfaces", "formula": "Ga147Ta18H18N145O57", "method": "Quenched from the melt with the learned potential PET-MAD, and partly relaxed in r²SCAN with the channel's inner planes held. The barriers use this stack's line-up, HSE06 edges for the channel, and dielectric-dependent PBE0 edges for the vibrating glass. The channel is two mirrored halves, whose backs are capped with hydrogen and face each other across a gap.", "check_against_measurements": {"summary": "Barriers for holes were compared with 18 photoemission values from three groups, mostly of simple oxides on GaN. A change of insulator within one group's values was 0.63 eV off, against 1.03 eV for predicting no change, but among the metal oxides alone it was hardly better than predicting no change. Barriers for electrons failed the same check (1.6 eV off, no better than no change), and oxynitrides, the interface's own dipole and the other properties are unchecked.", "properties": {"barrier for holes": {"bar": "missed, with an error in a change of 0.63 eV, where 0.5 was allowed and predicting no change gives 1.03", "least_change_taken_as_resolved": "0.65 eV"}}, "failed": {"barrier for electrons": "an error in a change of 1.63 eV, against a bar of 0.50 and 1.60 for predicting no change"}}, "known_limit": "Against 12 measured cases on GaN and SiC, ten of this method's conduction edges were within about 0.8 eV, as often high as low. MgO's was about 3 eV too low, and that of an oxide of Al and Ti 1.5 eV too high. So a change in the barrier for electrons between insulators was no better than predicting none.", "caveats": ["By our own rule, a cell is partly crystallised if its cations' strongest Bragg peak is over half a perfect crystal's. Glassy ones have 0.15 to 0.4 of it, and some lie between.", "The hybrid's gaps of these glasses can miss those of real films by about 2 eV either way. Silica's is 9.9 eV against a measured 8.9 (Afanas'ev and Stesmans, 2000), and MgO's barriers on GaN are 2.3 eV for holes and 0.1 for electrons, against a measured 1.2 and 2.8 (Supardan and colleagues, 2019)."], "against_photoemission": "This very pair wasn't compared. In the check's Ga₂O₃ on GaN, the insulator's conduction edge over the channel's valence edge is 0.38 eV below one group's measured value, and the barrier for holes is within 0.1 eV of one group's measured value. Nitrogen moves the valence edge, and this design may miss by another amount.", "quench_ps": 13.8, "partly_crystallised": false, "strongest_bragg_peak_of_the_cations": 0.218, "barriers_ev": {"electrons": 1.403, "holes": -0.124}, "r2scan_gap_at_one_k_point_ev": 1.087, "largest_force_left_ev_angstrom": 0.08, "structure_from_learned_potential": {"lattice_angstrom": [[9.567, 5.524, 0.0], [-9.567, 5.524, 0.0], [0.0, 0.0, 47.221]], "sites_fractional": [["Ga", 0.0051, 0.5019, 0.5959], ["Ga", 0.1711, 0.8377, 0.5934], ["Ga", 0.0041, 0.0086, 0.5913], ["Ga", 0.1723, 0.3411, 0.5954], ["Ga", 0.3365, 0.6723, 0.5939], ["Ga", 0.3357, 0.1726, 0.5921], ["Ga", 0.5076, 0.5072, 0.5944], ["Ga", 0.6699, 0.8391, 0.59], ["Ga", 0.506, 0.0054, 0.5927], ["Ga", 0.6687, 0.339, 0.5984], ["Ga", 0.8386, 0.6741, 0.5938], ["Ga", 0.8375, 0.1724, 0.5935], ["N", 0.1684, 0.6695, 0.5803], ["N", 0.3367, 0.0038, 0.5802], ["N", 0.1699, 0.1751, 0.5797], ["N", 0.3397, 0.506, 0.5814], ["N", 0.5008, 0.8364, 0.5795], ["N", 0.5057, 0.3397, 0.581], ["N", 0.6723, 0.672, 0.5796], ["N", 0.8378, 0.0076, 0.5788], ["N", 0.6714, 0.1764, 0.5811], ["N", 0.8363, 0.503, 0.5827], ["N", 0.0053, 0.84, 0.5805], ["N", 0.0048, 0.3376, 0.581], ["Ga", 0.1664, 0.6665, 0.5392], ["Ga", 0.3336, 0.0001, 0.5388], ["Ga", 0.1673, 0.1684, 0.5386], ["Ga", 0.3343, 0.5005, 0.5396], ["Ga", 0.4992, 0.8334, 0.5384], ["Ga", 0.5021, 0.3347, 0.5395], ["Ga", 0.6672, 0.6665, 0.5386], ["Ga", 0.8342, 0.0017, 0.5381], ["Ga", 0.6675, 0.169, 0.5395], ["Ga", 0.8333, 0.4993, 0.5403], ["Ga", 0.0006, 0.8336, 0.5389], ["Ga", 0.001, 0.3341, 0.5395], ["N", 0.0, 0.5, 0.5256], ["N", 0.1667, 0.8333, 0.5256], ["N", 0.0, 0.0, 0.5256], ["N", 0.1667, 0.3333, 0.5256], ["N", 0.3333, 0.6667, 0.5256], ["N", 0.3333, 0.1667, 0.5256], ["N", 0.5, 0.5, 0.5256], ["N", 0.6667, 0.8333, 0.5256], ["N", 0.5, 0.0, 0.5256], ["N", 0.6667, 0.3333, 0.5256], ["N", 0.8333, 0.6667, 0.5256], ["N", 0.8333, 0.1667, 0.5256], ["Ga", 0.0, 0.5, 0.4842], ["Ga", 0.1667, 0.8333, 0.4842], ["Ga", 0.0, 0.0, 0.4842], ["Ga", 0.1667, 0.3333, 0.4842], ["Ga", 0.3333, 0.6667, 0.4842], ["Ga", 0.3333, 0.1667, 0.4842], ["Ga", 0.5, 0.5, 0.4842], ["Ga", 0.6667, 0.8333, 0.4842], ["Ga", 0.5, 0.0, 0.4842], ["Ga", 0.6667, 0.3333, 0.4842], ["Ga", 0.8333, 0.6667, 0.4842], ["Ga", 0.8333, 0.1667, 0.4842], ["N", 0.1667, 0.6667, 0.4706], ["N", 0.3333, 1.0, 0.4706], ["N", 0.1667, 0.1667, 0.4706], ["N", 0.3333, 0.5, 0.4706], ["N", 0.5, 0.8333, 0.4706], ["N", 0.5, 0.3333, 0.4706], ["N", 0.6667, 0.6667, 0.4706], ["N", 0.8333, 1.0, 0.4706], ["N", 0.6667, 0.1667, 0.4706], ["N", 0.8333, 0.5, 0.4706], ["N", 0.0, 0.8333, 0.4706], ["N", 1.0, 0.3333, 0.4706], ["Ga", 0.1667, 0.6667, 0.4292], ["Ga", 0.3333, 1.0, 0.4292], ["Ga", 0.1667, 0.1667, 0.4292], ["Ga", 0.3333, 0.5, 0.4292], ["Ga", 0.5, 0.8333, 0.4292], ["Ga", 0.5, 0.3333, 0.4292], ["Ga", 0.6667, 0.6667, 0.4292], ["Ga", 0.8333, 1.0, 0.4292], ["Ga", 0.6667, 0.1667, 0.4292], ["Ga", 0.8333, 0.5, 0.4292], ["Ga", 0.0, 0.8333, 0.4292], ["Ga", 1.0, 0.3333, 0.4292], ["N", 0.0, 0.5, 0.4156], ["N", 0.1667, 0.8333, 0.4156], ["N", 0.0, 0.0, 0.4156], ["N", 0.1667, 0.3333, 0.4156], ["N", 0.3333, 0.6667, 0.4156], ["N", 0.3333, 0.1667, 0.4156], ["N", 0.5, 0.5, 0.4156], ["N", 0.6667, 0.8333, 0.4156], ["N", 0.5, 0.0, 0.4156], ["N", 0.6667, 0.3333, 0.4156], ["N", 0.8333, 0.6667, 0.4156], ["N", 0.8333, 0.1667, 0.4156], ["Ga", 0.0, 0.5, 0.3742], ["Ga", 0.1667, 0.8333, 0.3742], ["Ga", 0.0, 0.0, 0.3742], ["Ga", 0.1667, 0.3333, 0.3742], ["Ga", 0.3333, 0.6667, 0.3742], ["Ga", 0.3333, 0.1667, 0.3742], ["Ga", 0.5, 0.5, 0.3742], ["Ga", 0.6667, 0.8333, 0.3742], ["Ga", 0.5, 0.0, 0.3742], ["Ga", 0.6667, 0.3333, 0.3742], ["Ga", 0.8333, 0.6667, 0.3742], ["Ga", 0.8333, 0.1667, 0.3742], ["N", 0.1667, 0.6667, 0.3606], ["N", 0.3333, 1.0, 0.3606], ["N", 0.1667, 0.1667, 0.3606], ["N", 0.3333, 0.5, 0.3606], ["N", 0.5, 0.8333, 0.3606], ["N", 0.5, 0.3333, 0.3606], ["N", 0.6667, 0.6667, 0.3606], ["N", 0.8333, 1.0, 0.3606], ["N", 0.6667, 0.1667, 0.3606], ["N", 0.8333, 0.5, 0.3606], ["N", 0.0, 0.8333, 0.3606], ["N", 1.0, 0.3333, 0.3606], ["H", 0.3333, 1.0, 0.339], ["H", 0.1667, 0.1667, 0.339], ["H", 0.3333, 0.5, 0.339], ["H", 0.5, 0.8333, 0.339], ["H", 0.6667, 0.6667, 0.339], ["H", 0.6667, 0.1667, 0.339], ["H", 0.8333, 0.5, 0.339], ["H", 0.0, 0.8333, 0.339], ["H", 1.0, 0.3333, 0.339], ["Ga", 0.9919, 0.4956, 0.9992], ["Ga", 0.1624, 0.8294, 0.0013], ["Ga", 0.9984, 0.9944, 0.9967], ["Ga", 0.163, 0.3322, 0.0003], ["Ga", 0.3268, 0.6626, 0.0014], ["Ga", 0.3281, 0.1654, 0.9963], ["Ga", 0.4902, 0.4969, 0.9999], ["Ga", 0.6622, 0.8294, 0.0036], ["Ga", 0.4926, 0.9907, 0.9998], ["Ga", 0.6626, 0.3271, 0.0015], ["Ga", 0.8265, 0.6604, 0.002], ["Ga", 0.8342, 0.1655, 0.9989], ["N", 0.1575, 0.661, 0.0137], ["N", 0.3297, 0.0003, 0.0128], ["N", 0.1617, 0.1616, 0.0116], ["N", 0.3274, 0.4962, 0.015], ["N", 0.4946, 0.8295, 0.0152], ["N", 0.4945, 0.3295, 0.0123], ["N", 0.6595, 0.6591, 0.0141], ["N", 0.8359, 0.9993, 0.0129], ["N", 0.6631, 0.1588, 0.0131], ["N", 0.8275, 0.4944, 0.0145], ["N", 0.9946, 0.8306, 0.0134], ["N", 0.9955, 0.3317, 0.0135], ["Ga", 0.1653, 0.6655, 0.055], ["Ga", 0.3336, 0.001, 0.0544], ["Ga", 0.1662, 0.1655, 0.0539], ["Ga", 0.3328, 0.4996, 0.0555], ["Ga", 0.499, 0.8332, 0.0558], ["Ga", 0.4986, 0.3325, 0.0543], ["Ga", 0.6653, 0.6649, 0.0554], ["Ga", 0.8353, 0.0011, 0.0546], ["Ga", 0.6665, 0.1651, 0.0547], ["Ga", 0.8333, 0.4991, 0.0554], ["Ga", 0.9995, 0.8341, 0.0549], ["Ga", 0.9995, 0.3334, 0.0548], ["N", 0.0, 0.5, 0.0686], ["N", 0.1667, 0.8333, 0.0686], ["N", 0.0, 0.0, 0.0686], ["N", 0.1667, 0.3333, 0.0686], ["N", 0.3333, 0.6667, 0.0686], ["N", 0.3333, 0.1667, 0.0686], ["N", 0.5, 0.5, 0.0686], ["N", 0.6667, 0.8333, 0.0686], ["N", 0.5, 0.0, 0.0686], ["N", 0.6667, 0.3333, 0.0686], ["N", 0.8333, 0.6667, 0.0686], ["N", 0.8333, 0.1667, 0.0686], ["Ga", 0.0, 0.5, 0.11], ["Ga", 0.1667, 0.8333, 0.11], ["Ga", 0.0, 0.0, 0.11], ["Ga", 0.1667, 0.3333, 0.11], ["Ga", 0.3333, 0.6667, 0.11], ["Ga", 0.3333, 0.1667, 0.11], ["Ga", 0.5, 0.5, 0.11], ["Ga", 0.6667, 0.8333, 0.11], ["Ga", 0.5, 0.0, 0.11], ["Ga", 0.6667, 0.3333, 0.11], ["Ga", 0.8333, 0.6667, 0.11], ["Ga", 0.8333, 0.1667, 0.11], ["N", 0.1667, 0.6667, 0.1236], ["N", 0.3333, 1.0, 0.1236], ["N", 0.1667, 0.1667, 0.1236], ["N", 0.3333, 0.5, 0.1236], ["N", 0.5, 0.8333, 0.1236], ["N", 0.5, 0.3333, 0.1236], ["N", 0.6667, 0.6667, 0.1236], ["N", 0.8333, 1.0, 0.1236], ["N", 0.6667, 0.1667, 0.1236], ["N", 0.8333, 0.5, 0.1236], ["N", 0.0, 0.8333, 0.1236], ["N", 1.0, 0.3333, 0.1236], ["Ga", 0.1667, 0.6667, 0.165], ["Ga", 0.3333, 1.0, 0.165], ["Ga", 0.1667, 0.1667, 0.165], ["Ga", 0.3333, 0.5, 0.165], ["Ga", 0.5, 0.8333, 0.165], ["Ga", 0.5, 0.3333, 0.165], ["Ga", 0.6667, 0.6667, 0.165], ["Ga", 0.8333, 1.0, 0.165], ["Ga", 0.6667, 0.1667, 0.165], ["Ga", 0.8333, 0.5, 0.165], ["Ga", 0.0, 0.8333, 0.165], ["Ga", 1.0, 0.3333, 0.165], ["N", 0.0, 0.5, 0.1786], ["N", 0.1667, 0.8333, 0.1786], ["N", 0.0, 0.0, 0.1786], ["N", 0.1667, 0.3333, 0.1786], ["N", 0.3333, 0.6667, 0.1786], ["N", 0.3333, 0.1667, 0.1786], ["N", 0.5, 0.5, 0.1786], ["N", 0.6667, 0.8333, 0.1786], ["N", 0.5, 0.0, 0.1786], ["N", 0.6667, 0.3333, 0.1786], ["N", 0.8333, 0.6667, 0.1786], ["N", 0.8333, 0.1667, 0.1786], ["Ga", 0.0, 0.5, 0.22], ["Ga", 0.1667, 0.8333, 0.22], ["Ga", 0.0, 0.0, 0.22], ["Ga", 0.1667, 0.3333, 0.22], ["Ga", 0.3333, 0.6667, 0.22], ["Ga", 0.3333, 0.1667, 0.22], ["Ga", 0.5, 0.5, 0.22], ["Ga", 0.6667, 0.8333, 0.22], ["Ga", 0.5, 0.0, 0.22], ["Ga", 0.6667, 0.3333, 0.22], ["Ga", 0.8333, 0.6667, 0.22], ["Ga", 0.8333, 0.1667, 0.22], ["N", 0.1667, 0.6667, 0.2336], ["N", 0.3333, 1.0, 0.2336], ["N", 0.1667, 0.1667, 0.2336], ["N", 0.3333, 0.5, 0.2336], ["N", 0.5, 0.8333, 0.2336], ["N", 0.5, 0.3333, 0.2336], ["N", 0.6667, 0.6667, 0.2336], ["N", 0.8333, 1.0, 0.2336], ["N", 0.6667, 0.1667, 0.2336], ["N", 0.8333, 0.5, 0.2336], ["N", 0.0, 0.8333, 0.2336], ["N", 1.0, 0.3333, 0.2336], ["H", 0.3333, 1.0, 0.2552], ["H", 0.1667, 0.1667, 0.2552], ["H", 0.3333, 0.5, 0.2552], ["H", 0.5, 0.8333, 0.2552], ["H", 0.6667, 0.6667, 0.2552], ["H", 0.6667, 0.1667, 0.2552], ["H", 0.8333, 0.5, 0.2552], ["H", 0.0, 0.8333, 0.2552], ["H", 1.0, 0.3333, 0.2552], ["Ga", 0.2235, 0.2713, 0.8214], ["O", 0.9073, 0.6659, 0.7927], ["O", 0.1247, 0.8438, 0.7185], ["Ga", 0.3301, 0.9886, 0.9436], ["O", 0.8381, 0.6792, 0.736], ["O", 0.1734, 0.822, 0.6336], ["O", 0.8429, 0.5704, 0.8563], ["O", 0.3296, 0.6771, 0.6335], ["O", 0.2896, 0.3829, 0.856], ["Ta", 0.5751, 0.7298, 0.6943], ["O", 0.9417, 0.6627, 0.9154], ["O", 0.849, 0.1052, 0.8872], ["Ta", 0.3864, 0.8748, 0.8018], ["Ga", 0.9678, 0.6584, 0.718], ["Ta", 0.278, 0.4097, 0.7083], ["Ga", 0.4637, 0.1875, 0.8289], ["O", 0.6699, 0.9342, 0.9205], ["N", 0.6437, 0.3416, 0.6408], ["N", 0.3688, 0.2595, 0.8007], ["Ga", 0.6868, 0.2311, 0.7757], ["Ga", 0.4284, 0.4334, 0.7792], ["Ta", 0.5395, 0.7125, 0.8273], ["Ta", 0.1831, 0.5101, 0.6563], ["O", 0.6711, 0.1528, 0.859], ["N", 0.0224, 0.4407, 0.8479], ["O", 0.6728, 0.3183, 0.962], ["Ta", 0.6776, 0.0109, 0.6531], ["O", 0.0916, 0.1439, 0.8957], ["O", 0.4991, 0.844, 0.6763], ["O", 0.8409, 0.6492, 0.9631], ["O", 0.6413, 0.8949, 0.8555], ["O", 0.3725, 0.7431, 0.8345], ["N", 0.0322, 0.511, 0.6359], ["Ga", 0.1548, 0.0856, 0.9273], ["N", 0.1463, 0.7107, 0.8707], ["O", 0.004, 0.0206, 0.6316], ["N", 0.8361, 0.3958, 0.903], ["Ta", 0.8089, 0.4895, 0.9352], ["O", 0.7178, 0.7251, 0.8159], ["Ga", 0.6736, 0.049, 0.8255], ["O", 0.3855, 0.9523, 0.7264], ["N", 0.8676, 0.3644, 0.7896], ["O", 0.6795, 0.099, 0.6883], ["N", 0.335, 0.6666, 0.9624], ["N", 0.6845, 0.0826, 0.7523], ["N", 0.1364, 0.4446, 0.9123], ["N", 0.5822, 0.8753, 0.8014], ["Ga", 0.4569, 0.3422, 0.9384], ["O", 0.1321, 0.3378, 0.8016], ["Ta", 0.9694, 0.535, 0.8756], ["Ga", 0.4822, 0.1637, 0.6481], ["Ga", 0.6599, 0.151, 0.9472], ["N", 0.2213, 0.9702, 0.9098], ["O", 0.1145, 0.4002, 0.6928], ["N", 0.386, 0.5716, 0.6876], ["O", 0.1578, 0.349, 0.9617], ["O", 0.6464, 0.6001, 0.6882], ["Ta", 0.689, 0.5278, 0.6554], ["N", 0.8535, 0.6917, 0.6354], ["O", 0.1628, 0.845, 0.9621], ["N", 0.1788, 0.3472, 0.6367], ["Ta", 0.9413, 0.047, 0.8609], ["Ta", 0.2763, 0.9012, 0.8771], ["O", 0.3653, 0.3845, 0.9084], ["O", 0.7556, 0.8889, 0.677], ["Ga", 0.1779, 0.6173, 0.8374], ["O", 0.5531, 0.2498, 0.7568], ["O", 0.6666, 0.8363, 0.9652], ["Ga", 0.0099, 0.6589, 0.6505], ["Ta", 0.1812, 0.1778, 0.6515], ["Ga", 0.9684, 0.3148, 0.8147], ["Ga", 0.9875, 0.559, 0.7839], ["N", 0.3229, 0.17, 0.632], ["N", 0.8396, 0.166, 0.9567], ["O", 0.4269, 0.5586, 0.8062], ["O", 0.4503, 0.4784, 0.9609], ["O", 0.2726, 0.1344, 0.7366], ["N", 0.9855, 0.9706, 0.9517], ["Ta", 0.784, 0.6988, 0.7722], ["Ga", 0.9945, 0.7992, 0.9434], ["O", 0.8803, 0.8599, 0.8654], ["N", 0.4897, 0.9829, 0.9585], ["N", 0.5854, 0.82, 0.7289], ["N", 0.5453, 0.0951, 0.8065], ["O", 0.2027, 0.692, 0.6784], ["Ta", 0.5726, 0.9914, 0.7212], ["Ga", 0.2334, 0.8112, 0.7496], ["O", 0.2828, 0.9526, 0.7791], ["O", 0.0705, 0.6307, 0.7468], ["O", 0.5806, 0.6112, 0.8608], ["O", 0.099, 0.0243, 0.681], ["Ga", 0.8477, 0.8602, 0.6466], ["N", 0.327, 0.163, 0.954], ["Ta", 0.321, 0.5293, 0.9364], ["O", 0.8182, 0.154, 0.6329], ["Ga", 0.8194, 0.9854, 0.9458], ["O", 0.6926, 0.8647, 0.6285], ["O", 0.3719, 0.7866, 0.7678], ["O", 0.6276, 0.4393, 0.9207], ["Ga", 0.5058, 0.815, 0.9449], ["O", 0.6061, 0.145, 0.9102], ["O", 0.2926, 0.272, 0.6861], ["Ga", 0.7719, 0.6832, 0.8504], ["Ta", 0.3357, 0.8508, 0.6583], ["O", 0.325, 0.99, 0.841], ["O", 0.4521, 0.6732, 0.9147], ["O", 0.1035, 0.1103, 0.8404], ["Ga", 0.6577, 0.289, 0.883], ["O", 0.1603, 0.6807, 0.803], ["N", 0.514, 0.0054, 0.6331], ["O", 0.8206, 0.8842, 0.7683], ["O", 0.5586, 0.5398, 0.6328], ["Ga", 0.6785, 0.9173, 0.7663], ["Ga", 0.0033, 0.3403, 0.9418], ["Ga", 0.1833, 0.3372, 0.889], ["O", 0.4353, 0.8987, 0.8892], ["Ga", 0.4642, 0.4241, 0.8718], ["O", 0.8673, 0.1174, 0.8286], ["Ga", 0.3742, 0.1458, 0.7692], ["Ta", 0.6412, 0.0075, 0.8862], ["N", 0.3681, 0.0254, 0.676], ["Ta", 0.2367, 0.025, 0.705], ["O", 0.8994, 0.5935, 0.6825], ["O", 0.3311, 0.4246, 0.7458], ["O", 0.6055, 0.5495, 0.7685], ["O", 0.9568, 0.4699, 0.9595], ["N", 0.524, 0.3005, 0.8617]]}, "structure_after_r2scan": {"lattice_angstrom": [[9.567, 5.524, 0.0], [-9.567, 5.524, 0.0], [0.0, 0.0, 47.221]], "sites_fractional": [["Ga", 0.0049, 0.5005, 0.5963], ["Ga", 0.1715, 0.8362, 0.5935], ["Ga", 0.0038, 0.007, 0.5918], ["Ga", 0.1717, 0.3389, 0.5954], ["Ga", 0.3358, 0.6694, 0.5942], ["Ga", 0.3359, 0.1709, 0.5925], ["Ga", 0.5087, 0.5063, 0.5946], ["Ga", 0.67, 0.8372, 0.5905], ["Ga", 0.506, 0.0031, 0.5931], ["Ga", 0.6683, 0.3373, 0.5986], ["Ga", 0.8391, 0.6732, 0.5944], ["Ga", 0.837, 0.1703, 0.5939], ["N", 0.1687, 0.668, 0.5804], ["N", 0.3374, 0.0026, 0.5803], ["N", 0.1699, 0.1731, 0.5798], ["N", 0.34, 0.5042, 0.5815], ["N", 0.5009, 0.8343, 0.5797], ["N", 0.5056, 0.3382, 0.581], ["N", 0.6733, 0.6712, 0.5796], ["N", 0.8378, 0.0062, 0.579], ["N", 0.6713, 0.1748, 0.5812], ["N", 0.8361, 0.502, 0.5828], ["N", 0.0058, 0.839, 0.5806], ["N", 0.0041, 0.3358, 0.5811], ["Ga", 0.1665, 0.6662, 0.5394], ["Ga", 0.3337, 1.0, 0.539], ["Ga", 0.1672, 0.1683, 0.5388], ["Ga", 0.3344, 0.5004, 0.5398], ["Ga", 0.4991, 0.8331, 0.5387], ["Ga", 0.502, 0.3346, 0.5397], ["Ga", 0.6675, 0.6665, 0.5388], ["Ga", 0.8342, 0.0016, 0.5383], ["Ga", 0.6676, 0.1689, 0.5397], ["Ga", 0.8333, 0.4993, 0.5405], ["Ga", 0.0006, 0.8335, 0.5391], ["Ga", 0.0008, 0.334, 0.5397], ["N", 0.0, 0.5, 0.5256], ["N", 0.1667, 0.8333, 0.5256], ["N", 0.0, 0.0, 0.5256], ["N", 0.1667, 0.3333, 0.5256], ["N", 0.3333, 0.6667, 0.5256], ["N", 0.3333, 0.1667, 0.5256], ["N", 0.5, 0.5, 0.5256], ["N", 0.6667, 0.8333, 0.5256], ["N", 0.5, 0.0, 0.5256], ["N", 0.6667, 0.3333, 0.5256], ["N", 0.8333, 0.6667, 0.5256], ["N", 0.8333, 0.1667, 0.5256], ["Ga", 0.0, 0.5, 0.4842], ["Ga", 0.1667, 0.8333, 0.4842], ["Ga", 0.0, 0.0, 0.4842], ["Ga", 0.1667, 0.3333, 0.4842], ["Ga", 0.3333, 0.6667, 0.4842], ["Ga", 0.3333, 0.1667, 0.4842], ["Ga", 0.5, 0.5, 0.4842], ["Ga", 0.6667, 0.8333, 0.4842], ["Ga", 0.5, 0.0, 0.4842], ["Ga", 0.6667, 0.3333, 0.4842], ["Ga", 0.8333, 0.6667, 0.4842], ["Ga", 0.8333, 0.1667, 0.4842], ["N", 0.1667, 0.6667, 0.4706], ["N", 0.3333, 1.0, 0.4706], ["N", 0.1667, 0.1667, 0.4706], ["N", 0.3333, 0.5, 0.4706], ["N", 0.5, 0.8333, 0.4706], ["N", 0.5, 0.3333, 0.4706], ["N", 0.6667, 0.6667, 0.4706], ["N", 0.8333, 1.0, 0.4706], ["N", 0.6667, 0.1667, 0.4706], ["N", 0.8333, 0.5, 0.4706], ["N", 0.0, 0.8333, 0.4706], ["N", 1.0, 0.3333, 0.4706], ["Ga", 0.1667, 0.6667, 0.4292], ["Ga", 0.3333, 1.0, 0.4292], ["Ga", 0.1667, 0.1667, 0.4292], ["Ga", 0.3333, 0.5, 0.4292], ["Ga", 0.5, 0.8333, 0.4292], ["Ga", 0.5, 0.3333, 0.4292], ["Ga", 0.6667, 0.6667, 0.4292], ["Ga", 0.8333, 1.0, 0.4292], ["Ga", 0.6667, 0.1667, 0.4292], ["Ga", 0.8333, 0.5, 0.4292], ["Ga", 0.0, 0.8333, 0.4292], ["Ga", 1.0, 0.3333, 0.4292], ["N", 0.0, 0.5, 0.4156], ["N", 0.1667, 0.8333, 0.4156], ["N", 0.0, 0.0, 0.4156], ["N", 0.1667, 0.3333, 0.4156], ["N", 0.3333, 0.6667, 0.4156], ["N", 0.3333, 0.1667, 0.4156], ["N", 0.5, 0.5, 0.4156], ["N", 0.6667, 0.8333, 0.4156], ["N", 0.5, 0.0, 0.4156], ["N", 0.6667, 0.3333, 0.4156], ["N", 0.8333, 0.6667, 0.4156], ["N", 0.8333, 0.1667, 0.4156], ["Ga", 0.0, 0.5, 0.3742], ["Ga", 0.1667, 0.8333, 0.3742], ["Ga", 0.0, 0.0, 0.3742], ["Ga", 0.1667, 0.3333, 0.3742], ["Ga", 0.3333, 0.6667, 0.3742], ["Ga", 0.3333, 0.1667, 0.3742], ["Ga", 0.5, 0.5, 0.3742], ["Ga", 0.6667, 0.8333, 0.3742], ["Ga", 0.5, 0.0, 0.3742], ["Ga", 0.6667, 0.3333, 0.3742], ["Ga", 0.8333, 0.6667, 0.3742], ["Ga", 0.8333, 0.1667, 0.3742], ["N", 0.1667, 0.6667, 0.3606], ["N", 0.3333, 1.0, 0.3606], ["N", 0.1667, 0.1667, 0.3606], ["N", 0.3333, 0.5, 0.3606], ["N", 0.5, 0.8333, 0.3606], ["N", 0.5, 0.3333, 0.3606], ["N", 0.6667, 0.6667, 0.3606], ["N", 0.8333, 1.0, 0.3606], ["N", 0.6667, 0.1667, 0.3606], ["N", 0.8333, 0.5, 0.3606], ["N", 0.0, 0.8333, 0.3606], ["N", 1.0, 0.3333, 0.3606], ["H", 0.3333, 1.0, 0.339], ["H", 0.1667, 0.1667, 0.339], ["H", 0.3333, 0.5, 0.339], ["H", 0.5, 0.8333, 0.339], ["H", 0.6667, 0.6667, 0.339], ["H", 0.6667, 0.1667, 0.339], ["H", 0.8333, 0.5, 0.339], ["H", 0.0, 0.8333, 0.339], ["H", 1.0, 0.3333, 0.339], ["Ga", 0.9922, 0.4952, 0.9993], ["Ga", 0.163, 0.8297, 0.0012], ["Ga", 0.9985, 0.9941, 0.9963], ["Ga", 0.1637, 0.3325, 0.0005], ["Ga", 0.3269, 0.6623, 0.0014], ["Ga", 0.3286, 0.1653, 0.9964], ["Ga", 0.4907, 0.4967, 0.0001], ["Ga", 0.6627, 0.8293, 0.0036], ["Ga", 0.4927, 0.9905, 0.9997], ["Ga", 0.6635, 0.3272, 0.0016], ["Ga", 0.8278, 0.6608, 0.0016], ["Ga", 0.8344, 0.1651, 0.9988], ["N", 0.1579, 0.6611, 0.0137], ["N", 0.3303, 0.0003, 0.0129], ["N", 0.1622, 0.1616, 0.0117], ["N", 0.3283, 0.4962, 0.0151], ["N", 0.495, 0.8293, 0.0153], ["N", 0.4952, 0.3295, 0.0123], ["N", 0.6607, 0.6592, 0.014], ["N", 0.8366, 0.9992, 0.013], ["N", 0.6637, 0.1589, 0.0132], ["N", 0.8284, 0.4947, 0.0144], ["N", 0.9953, 0.8309, 0.0133], ["N", 0.9959, 0.3316, 0.0136], ["Ga", 0.1651, 0.6656, 0.055], ["Ga", 0.3336, 0.0011, 0.0544], ["Ga", 0.1661, 0.1654, 0.0538], ["Ga", 0.3328, 0.4996, 0.0555], ["Ga", 0.4989, 0.8333, 0.0557], ["Ga", 0.4986, 0.3324, 0.0543], ["Ga", 0.6655, 0.6648, 0.0553], ["Ga", 0.8355, 0.0013, 0.0545], ["Ga", 0.6666, 0.165, 0.0546], ["Ga", 0.8333, 0.4993, 0.0553], ["Ga", 0.9996, 0.8342, 0.0547], ["Ga", 0.9994, 0.3333, 0.0547], ["N", 0.0, 0.5, 0.0686], ["N", 0.1667, 0.8333, 0.0686], ["N", 0.0, 0.0, 0.0686], ["N", 0.1667, 0.3333, 0.0686], ["N", 0.3333, 0.6667, 0.0686], ["N", 0.3333, 0.1667, 0.0686], ["N", 0.5, 0.5, 0.0686], ["N", 0.6667, 0.8333, 0.0686], ["N", 0.5, 0.0, 0.0686], ["N", 0.6667, 0.3333, 0.0686], ["N", 0.8333, 0.6667, 0.0686], ["N", 0.8333, 0.1667, 0.0686], ["Ga", 0.0, 0.5, 0.11], ["Ga", 0.1667, 0.8333, 0.11], ["Ga", 0.0, 0.0, 0.11], ["Ga", 0.1667, 0.3333, 0.11], ["Ga", 0.3333, 0.6667, 0.11], ["Ga", 0.3333, 0.1667, 0.11], ["Ga", 0.5, 0.5, 0.11], ["Ga", 0.6667, 0.8333, 0.11], ["Ga", 0.5, 0.0, 0.11], ["Ga", 0.6667, 0.3333, 0.11], ["Ga", 0.8333, 0.6667, 0.11], ["Ga", 0.8333, 0.1667, 0.11], ["N", 0.1667, 0.6667, 0.1236], ["N", 0.3333, 1.0, 0.1236], ["N", 0.1667, 0.1667, 0.1236], ["N", 0.3333, 0.5, 0.1236], ["N", 0.5, 0.8333, 0.1236], ["N", 0.5, 0.3333, 0.1236], ["N", 0.6667, 0.6667, 0.1236], ["N", 0.8333, 1.0, 0.1236], ["N", 0.6667, 0.1667, 0.1236], ["N", 0.8333, 0.5, 0.1236], ["N", 0.0, 0.8333, 0.1236], ["N", 1.0, 0.3333, 0.1236], ["Ga", 0.1667, 0.6667, 0.165], ["Ga", 0.3333, 1.0, 0.165], ["Ga", 0.1667, 0.1667, 0.165], ["Ga", 0.3333, 0.5, 0.165], ["Ga", 0.5, 0.8333, 0.165], ["Ga", 0.5, 0.3333, 0.165], ["Ga", 0.6667, 0.6667, 0.165], ["Ga", 0.8333, 1.0, 0.165], ["Ga", 0.6667, 0.1667, 0.165], ["Ga", 0.8333, 0.5, 0.165], ["Ga", 0.0, 0.8333, 0.165], ["Ga", 1.0, 0.3333, 0.165], ["N", 0.0, 0.5, 0.1786], ["N", 0.1667, 0.8333, 0.1786], ["N", 0.0, 0.0, 0.1786], ["N", 0.1667, 0.3333, 0.1786], ["N", 0.3333, 0.6667, 0.1786], ["N", 0.3333, 0.1667, 0.1786], ["N", 0.5, 0.5, 0.1786], ["N", 0.6667, 0.8333, 0.1786], ["N", 0.5, 0.0, 0.1786], ["N", 0.6667, 0.3333, 0.1786], ["N", 0.8333, 0.6667, 0.1786], ["N", 0.8333, 0.1667, 0.1786], ["Ga", 0.0, 0.5, 0.22], ["Ga", 0.1667, 0.8333, 0.22], ["Ga", 0.0, 0.0, 0.22], ["Ga", 0.1667, 0.3333, 0.22], ["Ga", 0.3333, 0.6667, 0.22], ["Ga", 0.3333, 0.1667, 0.22], ["Ga", 0.5, 0.5, 0.22], ["Ga", 0.6667, 0.8333, 0.22], ["Ga", 0.5, 0.0, 0.22], ["Ga", 0.6667, 0.3333, 0.22], ["Ga", 0.8333, 0.6667, 0.22], ["Ga", 0.8333, 0.1667, 0.22], ["N", 0.1667, 0.6667, 0.2336], ["N", 0.3333, 1.0, 0.2336], ["N", 0.1667, 0.1667, 0.2336], ["N", 0.3333, 0.5, 0.2336], ["N", 0.5, 0.8333, 0.2336], ["N", 0.5, 0.3333, 0.2336], ["N", 0.6667, 0.6667, 0.2336], ["N", 0.8333, 1.0, 0.2336], ["N", 0.6667, 0.1667, 0.2336], ["N", 0.8333, 0.5, 0.2336], ["N", 0.0, 0.8333, 0.2336], ["N", 1.0, 0.3333, 0.2336], ["H", 0.3333, 1.0, 0.2552], ["H", 0.1667, 0.1667, 0.2552], ["H", 0.3333, 0.5, 0.2552], ["H", 0.5, 0.8333, 0.2552], ["H", 0.6667, 0.6667, 0.2552], ["H", 0.6667, 0.1667, 0.2552], ["H", 0.8333, 0.5, 0.2552], ["H", 0.0, 0.8333, 0.2552], ["H", 1.0, 0.3333, 0.2552], ["Ga", 0.2159, 0.264, 0.8222], ["O", 0.8948, 0.6581, 0.7932], ["O", 0.1133, 0.844, 0.7201], ["Ga", 0.3301, 0.9886, 0.9435], ["O", 0.8242, 0.6744, 0.7364], ["O", 0.1758, 0.821, 0.6333], ["O", 0.834, 0.569, 0.8573], ["O", 0.3274, 0.6685, 0.6338], ["O", 0.2841, 0.3783, 0.8563], ["Ta", 0.5695, 0.7209, 0.6944], ["O", 0.9429, 0.6593, 0.9152], ["O", 0.8442, 0.1034, 0.888], ["Ta", 0.3832, 0.8795, 0.8027], ["Ga", 0.9584, 0.6585, 0.7194], ["Ta", 0.2719, 0.4016, 0.7091], ["Ga", 0.4618, 0.1888, 0.8289], ["O", 0.666, 0.9302, 0.9205], ["N", 0.6437, 0.3384, 0.641], ["N", 0.3648, 0.2597, 0.8014], ["Ga", 0.6808, 0.2276, 0.7759], ["Ga", 0.4178, 0.4342, 0.7806], ["Ta", 0.5315, 0.7111, 0.8287], ["Ta", 0.179, 0.5008, 0.6567], ["O", 0.6668, 0.1503, 0.8591], ["N", 0.0166, 0.4449, 0.848], ["O", 0.6716, 0.3164, 0.9621], ["Ta", 0.6786, 0.0049, 0.6538], ["O", 0.0864, 0.1416, 0.8962], ["O", 0.4976, 0.8346, 0.6755], ["O", 0.8443, 0.6499, 0.9629], ["O", 0.6349, 0.8929, 0.856], ["O", 0.3679, 0.7461, 0.8349], ["N", 0.0304, 0.5075, 0.6363], ["Ga", 0.1534, 0.0855, 0.9276], ["N", 0.1436, 0.7145, 0.8708], ["O", 0.005, 0.0196, 0.6319], ["N", 0.8334, 0.3933, 0.9032], ["Ta", 0.8071, 0.4873, 0.9355], ["O", 0.7104, 0.7254, 0.8163], ["Ga", 0.6726, 0.049, 0.8256], ["O", 0.3731, 0.9464, 0.7267], ["N", 0.8613, 0.36, 0.79], ["O", 0.6765, 0.0894, 0.6888], ["N", 0.3355, 0.6661, 0.9625], ["N", 0.6721, 0.0758, 0.7519], ["N", 0.1352, 0.4417, 0.9129], ["N", 0.5784, 0.8759, 0.8022], ["Ga", 0.4553, 0.3403, 0.9386], ["O", 0.1253, 0.3308, 0.8022], ["Ta", 0.9649, 0.5388, 0.8762], ["Ga", 0.4838, 0.1581, 0.6487], ["Ga", 0.6585, 0.1488, 0.9472], ["N", 0.2182, 0.9691, 0.9099], ["O", 0.109, 0.3892, 0.6923], ["N", 0.3782, 0.5652, 0.6883], ["O", 0.1567, 0.3481, 0.9621], ["O", 0.6378, 0.5882, 0.6882], ["Ta", 0.6912, 0.5244, 0.656], ["N", 0.8557, 0.6905, 0.6358], ["O", 0.1637, 0.8447, 0.9622], ["N", 0.1776, 0.3428, 0.6364], ["Ta", 0.9375, 0.0446, 0.8619], ["Ta", 0.276, 0.9028, 0.8772], ["O", 0.362, 0.3797, 0.9087], ["O", 0.7553, 0.8835, 0.6776], ["Ga", 0.1728, 0.6201, 0.8377], ["O", 0.5491, 0.2493, 0.7569], ["O", 0.666, 0.8347, 0.9653], ["Ga", 0.0133, 0.6568, 0.6519], ["Ta", 0.1843, 0.1744, 0.6521], ["Ga", 0.9648, 0.315, 0.8156], ["Ga", 0.9794, 0.555, 0.7847], ["N", 0.3249, 0.166, 0.6323], ["N", 0.8377, 0.1633, 0.9567], ["O", 0.4172, 0.5585, 0.8075], ["O", 0.448, 0.4753, 0.9614], ["O", 0.2727, 0.138, 0.7362], ["N", 0.9847, 0.9694, 0.9519], ["Ta", 0.7744, 0.6968, 0.7732], ["Ga", 0.9977, 0.7994, 0.9426], ["O", 0.8741, 0.8572, 0.8666], ["N", 0.489, 0.9816, 0.9586], ["N", 0.5785, 0.8125, 0.7287], ["N", 0.5435, 0.0956, 0.8066], ["O", 0.196, 0.6894, 0.678], ["Ta", 0.562, 0.9813, 0.7213], ["Ga", 0.225, 0.8088, 0.7515], ["O", 0.2774, 0.9552, 0.7798], ["O", 0.0624, 0.6296, 0.7476], ["O", 0.5739, 0.6095, 0.8612], ["O", 0.1061, 0.0198, 0.6805], ["Ga", 0.8507, 0.8579, 0.6475], ["N", 0.3262, 0.1617, 0.9543], ["Ta", 0.3194, 0.5266, 0.9368], ["O", 0.8166, 0.1487, 0.6331], ["Ga", 0.8176, 0.9831, 0.9455], ["O", 0.6943, 0.8604, 0.6289], ["O", 0.3686, 0.7905, 0.7685], ["O", 0.627, 0.4404, 0.9214], ["Ga", 0.5041, 0.8127, 0.9448], ["O", 0.6022, 0.144, 0.9104], ["O", 0.2965, 0.2716, 0.6858], ["Ga", 0.7655, 0.6833, 0.8506], ["Ta", 0.3354, 0.846, 0.6584], ["O", 0.3248, 0.9871, 0.8405], ["O", 0.4496, 0.6677, 0.9146], ["O", 0.0988, 0.1025, 0.8412], ["Ga", 0.6568, 0.2877, 0.8827], ["O", 0.1533, 0.6813, 0.8031], ["N", 0.514, 0.9999, 0.6334], ["O", 0.8151, 0.8834, 0.7685], ["O", 0.5637, 0.5384, 0.6326], ["Ga", 0.6692, 0.9119, 0.7667], ["Ga", 0.0013, 0.3378, 0.9419], ["Ga", 0.1802, 0.3344, 0.8894], ["O", 0.43, 0.8946, 0.8904], ["Ga", 0.4594, 0.4212, 0.8719], ["O", 0.8657, 0.1175, 0.8299], ["Ga", 0.3706, 0.1484, 0.7697], ["Ta", 0.6371, 0.0061, 0.8867], ["N", 0.3713, 0.0198, 0.6766], ["Ta", 0.2394, 0.0203, 0.7063], ["O", 0.8958, 0.5939, 0.6832], ["O", 0.3205, 0.4209, 0.7468], ["O", 0.5936, 0.5527, 0.7691], ["O", 0.9546, 0.4665, 0.9598], ["N", 0.5196, 0.2979, 0.8621]]}, "definitions": "The barrier for holes is the channel's valence edge less the insulator's, and that for electrons is the insulator's conduction edge less the channel's. By our own rule, the glass's valence edge passes over one filled level for every 20 anions, which in oxides usually puts it 0.2 to 0.7 eV under the highest, and with nitrogen can put it further. Its conduction edge passes over up to as many empty levels that are spread over fewer than ten atoms.", "run_times": ["r²SCAN and HSE06 on the channel's crystal (4 atoms): 11 s on 16 vCPUs (Intel Xeon).", "melt, quench and vibrations of the glass with PET-MAD, 6 runs (114 atoms): 1,334 to 2,526 s each on 4 vCPUs (AMD EPYC, Intel Xeon).", "r²SCAN relaxation of the glass in the DFT code, 6 runs (114 atoms): 153 to 945 s each on 16 vCPUs (Intel Xeon).", "levels of the glass in the DFT code, once with HSE06 and twice with dielectric-dependent PBE0, 6 runs (114 atoms): 460 to 992 s each on 16 vCPUs (Intel Xeon).", "melt and quench of the insulator on the channel with PET-MAD, 10 runs (295 atoms): 1,318 to 2,660 s each on 16 vCPUs (AMD EPYC).", "r²SCAN relaxation of the stack in the DFT code, 10 runs (385 atoms): 457 to 805 s each on 16 vCPUs (Intel Xeon)."]}